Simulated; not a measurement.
{"formula": "Ba3ZrNb4O15", "space_group": "P4bm", "property": "elastic stiffness", "method": {"name": "r²SCAN, from the stresses under small strains with the atoms relaxed, at 0 K", "program": "dft", "known_error": "In our tests of r²SCAN on semiconductors and insulators without moments, the bulk modulus was typically 6% from the measured one (167 crystals), and the shear modulus 4%, mostly too high (57)."}, "notes": ["The remaining notes are on the crystal's structure and ground state.", "The gap in r²SCAN is typically 20 to 30% too narrow, by our tests."], "caution": "Some of these results are doubtful; see the notes after them.", "values": {"bulk_modulus_GPa": null, "shear_modulus_GPa": null, "young_modulus_GPa": null, "poisson_ratio": null, "elastically_stable": null, "elastic_constants_GPa": null, "density_g_per_cm3": 5.67}, "structure": {"cell": {"a": 12.666, "c": 4.074}, "sites": [["Ba", "2a", 0, 0, 0], ["Ba", "4c", 0.1686, 0.6686, -0.0066], ["Zr", "2b", 0.5, 0, 0.479], ["Nb", "8d", 0.0758, 0.2134, 0.5195], ["O", "2b", 0.5, 0, 0.9774], ["O", "4c", 0.2821, 0.7821, 0.4782], ["O", "8d", 0.0109, 0.665, 0.4753], ["O", "8d", 0.0675, 0.8628, 0.4783], ["O", "8d", 0.0803, 0.2059, 0.9751]], "relaxed_in": "r²SCAN", "starting_structure": "a calculated one from the Materials Project"}, "ground_state": {"method": "r²SCAN", "program": "dft", "energy_above_hull_meV_per_atom": 30, "magnetic_order": "none"}, "notes_on_the_results": {"notes": ["A strain of about 1% moves atoms by up to 0.19 Å, too far for the stresses to be taken as linear in it, so there are no reliable elastic constants. The crystal is very soft along that motion, or unstable. Atoms of the site Ba2, counting that element's sites in the structure's order, move furthest, one of them roughly along [110], under the strain ε₂ = +1%, ε₅ = −1.5% (x along a and y in the plane of a and b).", "A linear fit to the stresses all the same gives, in GPa, C₁₁ = 269, C₁₂ = 63.9, C₁₃ = 82.8, C₃₃ = 202, C₄₄ = 64.1, C₆₆ = 90.1 (atoms relaxed under strains of about 1%, x along a and y in the plane of a and b). Hill's mean of those gives a bulk modulus of 133 GPa and a shear modulus of 76.1 GPa. These numbers may be far off, and don't count as results."]}, "run_times": {"this_property": ["r²SCAN relaxation in a fixed cell for the elastic constants, 4 runs (46 atoms, 32 k-points): from 2.3 min (7 steps) to 3.4 min (12 steps) on 16 vCPUs (Intel Xeon), summing to 11 min."]}}